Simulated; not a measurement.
{"formula": "Ag5IO6", "space_group": "R-3c", "property": "an insulator's quasiparticle gap, as photoemission measures it", "method": {"name": "G₀W₀, starting from the crystal as relaxed in r²SCAN", "program": "dft", "settings": {"start": "r²SCAN"}, "as_run": ["G₀W₀ from r²SCAN, by the DFT code, on the structure that r²SCAN relaxed in the DFT code, with the screening's full dependence on frequency and without spin–orbit coupling or phonons."], "by_quantity": ["band gap, least direct gap: G₀W₀ from r²SCAN"], "in_general": "One step of many-body perturbation theory corrects a starting functional's band edges for screened exchange and correlation. Excitons, phonons and spin–orbit coupling, which usually lower absorption edges, are left out. Started from r²SCAN it averaged 0.1 eV above 24 simple solids' measured gaps, and started from HSE06 0.3, scattering by 0.2. From r²SCAN, shallow filled d levels left gaps too narrow, by 1.4 eV in CuCl and 0.5 in ZnO, probably partly because our basis is incomplete. The DFT code calculates the quasiparticle levels. Our own scripts extrapolate them in plane waves and k-points, interpolate the corrections onto the crystal's denser bands, and for heavy atoms may estimate spin–orbit coupling from its effect in r²SCAN."}, "notes": ["G₀W₀ from r²SCAN, by the DFT code, on the structure that r²SCAN relaxed in the DFT code, with the screening's full dependence on frequency and without spin–orbit coupling or phonons."], "caution": "Some of these results are doubtful; see the notes after them.", "values": {"band_gap_by_G₀W₀_from_r²SCAN_in_eV": 1.13, "least_direct_gap_by_G₀W₀_from_r²SCAN_in_eV": 1.15, "excess_of_the_least_direct_gap_over_the_band_gap_by_G₀W₀_from_r²SCAN_in_eV": 0.02}, "structure": {"cell": {"a": 5.9, "c": 32.557}, "sites": [["Ag", "12c", 0, 0, 0.1486], ["Ag", "18e", 0.2962, 0, 0.25], ["I", "6b", 0, 0, 0], ["O", "36f", 0.051, 0.2873, 0.4666]], "relaxed_in": "r²SCAN", "starting_structure": "a measured one from the Crystallography Open Database"}, "notes_on_the_results": {"notes": ["Band gap by G₀W₀: 1.13 eV, indirect, from the zone-boundary point k = (0, 0.5, 1) to Γ. The least direct gap is 1.15 eV, at Γ. Other k-points, in another valley or along a flat band, lie so near an edge in energy that whether the gap is direct is too close to tell. Taken at face value, the valence band is about as high at a point near k = (0.29, 0.01, 0.07) as at the zone-boundary point k = (0, 0.5, 1). Here k is in the reciprocal axes of the conventional cell.", "In r²SCAN, G₀W₀'s two edge states lie 0.31 eV apart. With bare exact exchange in place of r²SCAN's exchange and correlation they would lie 6.7 eV apart, so screening takes back 5.6 eV. The quasiparticles' weights Z are 0.73 at the top and 0.76 at the bottom.", "Convergence: 25 k-points, with the screening and the empty bands cut off at 100 eV, give an unconverged 0.92 eV. Extrapolating the mesh, from 4 and 25 points, changes that by +0.02 eV. Extrapolating the basis, by runs with harder PAW files and cutoffs of up to 260 eV on a coarser mesh, and by a remainder that is fitted to higher cutoffs in small cells, changes it by +0.19 eV. An edge lies between the mesh's points, where the correction is interpolated. The numerical error is about ±0.06 eV, mostly from the basis."], "on_the_method": {"caveats": ["An edge lies between the mesh's points, where the correction is interpolated. The numerical error is about ±0.06 eV, mostly from the basis."], "uncertainty_of_the_calculation": {"band gap": "0.06 eV"}}}, "run_times": {"this_calculation": ["G₀W₀@r²SCAN quasiparticle energies with their ground state, 2 runs (24 atoms, 4 k-points): 53 s (891 bands, 100 eV screening cutoff) and 96 s (947 bands, 105 eV screening cutoff) on 4 vCPUs (Intel Xeon).", "G₀W₀@r²SCAN quasiparticle energies with their ground state, 2 runs (24 atoms): 29 s (25 k-points, 891 bands, 100 eV screening cutoff) and 40 s (4 k-points, 1,722 bands, 165 eV screening cutoff) on 16 vCPUs (Intel Xeon).", "G₀W₀@r²SCAN quasiparticle energies with their ground state (24 atoms, 4 k-points, 3,262 bands, 260 eV screening cutoff): 56 s on 60 vCPUs (AMD EPYC).", "r²SCAN single point with band energies, 3 runs (24 atoms): from 11 s (81 k-points, bands at 4 k-points) to 37 s (49 k-points, bands at 9 k-points) on 4 vCPUs, summing to 61 s.", "r²SCAN+SOC single point with band energies, 2 runs (24 atoms, 49 k-points): 15 s (bands at 9 k-points) and 55 s (with a search for the band edges over many further k-points) on 16 vCPUs.", "Together these used 1.8 vCPU-hours."]}}